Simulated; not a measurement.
{"formula": "Pd7Au2", "space_group": "P-31m", "property": "plasma frequency and Fermi velocity", "method": {"name": "r²SCAN", "program": "The DFT code and BoltzTraP2 26.3.1", "known_error": "In our tests on 28 metals, its plasma frequencies missed the measured ones by 13% in the median and were mostly too high, most of all in the magnets Fe and FeSn, at 1.7 and 2.6 times the measured."}, "notes": ["BoltzTraP2 interpolated the bands from 9826 irreducible k-points. The sums over the Fermi surface are at 300 K, without spin–orbit coupling. The plasma frequency is Drude's, unscreened. All electrons are taken to have one mean free path λ, which isn't calculated. Correlations that make electrons heavier are left out.", "These are the figures of the magnetic order that is given, and can change much with that order."], "caution": "The crystal's structure or ground state is in some doubt; see the notes after the results.", "structure": {"cell": {"a": 4.844, "c": 6.874}, "sites": [["Pd", "1a", 0, 0, 0], ["Pd", "6k", 0.3319, 0, 0.3368], ["Au", "2c", "1/3", "2/3", 0]], "relaxed_in": "r²SCAN", "starting_structure": "a calculated one from the Alexandria database"}, "values": {"plasma_frequency_eV": 5.69, "rms_fermi_velocity_1e5_m_per_s": 4.33, "resistivity_times_mean_free_path_1e-16_ohm_m2": 8.58, "lowest_plasma_frequency_eV": 5.66, "highest_plasma_frequency_eV": 5.71, "resistivity_times_mean_free_path_along_best_axis_1e-16_ohm_m2": 8.42, "resistivity_times_mean_free_path_along_worst_axis_1e-16_ohm_m2": 8.92, "spin_polarisation_of_current_percent": 12}, "ground_state": {"method": "r²SCAN", "program": "dft", "energy_above_hull_meV_per_atom": 17, "magnetic_order": "ferromagnetic", "kind_of_order_is_decided_in_this_method": false}, "notes_on_the_results": {"notes": ["The plasma frequency is 5.71 eV in the ab plane and 5.66 along c, with a root mean square of 5.69.", "The resistivity times λ is 8.42 × 10⁻¹⁶ Ω m² in the ab plane and 8.92 along c, with a harmonic mean of 8.58.", "The mean plasma frequency is 4.26 eV for the majority spin and 3.78 eV for the minority spin, which add in squares. In these sums the two spins have 0.20 and 0.83 states per eV and atom, with root-mean-square velocities of 7.31 and 3.20 × 10⁵ m/s. With one relaxation time, the current's spin polarisation is 12%, in favour of the majority spin.", "The remaining notes are on the crystal's structure and ground state.", "The magnetic order is undecided, since the lowest states are too close to rank with confidence. DFT often gives a metal weak moments that the real one lacks, so this one's may not be real."]}, "run_times": {"this_property": ["r²SCAN single point with band energies, 41 runs (9 atoms, 648 k-points, spin-polarised): from 17 s (bands at 80 k-points) to 39 s (bands at 446 k-points) on 16 vCPUs (AMD EPYC), summing to 19 min.", "BoltzTraP2, band interpolation and Boltzmann transport, 4 runs (9 atoms, 23 bands): from 44 s (80 irreducible k-points) to 57 s (1,233 irreducible k-points) on 4 vCPUs (AMD EPYC), summing to 3.4 min.", "BoltzTraP2, band interpolation and Boltzmann transport, 2 runs (9 atoms, 23 bands): 83 s (3,456 irreducible k-points) and 7.4 min (9,826 irreducible k-points) on 32 vCPUs (AMD EPYC).", "Together these used 9.9 vCPU-hours."]}}